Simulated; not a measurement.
{"formula": "Zr5Te4", "space_group": "I4/m", "property": "phonon-limited electrical resistivity", "method": {"name": "Harmonic phonons and their coupling to the electrons by linear response in r²SCAN, without spin–orbit coupling, and then the Boltzmann equation, whose result our own script scales to the converged plasma energy", "program": "dft", "known_error": "In our tests it gave 0.35 to 1.6 times the measured resistivities of 37 compounds, and typically 0.85 times."}, "notes": ["The mesh of phonons stands for a supercell 12 Å wide. The electrons' smearing of 0.4 eV, with which the phonons were calculated, can hide a weak charge-density wave. For the sums over the Fermi surface, the phonons and their coupling were interpolated onto a much denser mesh.", "The resistivity that is given without an axis is the inverse of the conductivity's mean over directions, the mean free path is a mean too, and the plasma energy a root mean square.", "In our tests on 20 superconductors, λ in r²SCAN was typically 1.5 times the value inferred from experiment."], "caution": "Some of these results are doubtful; see the notes after them.", "values": {"resistivity_300K_microohm_cm": 83, "resistivity_by_axis_300K_microohm_cm": {"a": 81, "c": 86}, "resistivity_rise_300K_percent_per_K": 0.36, "resistivity_77K_microohm_cm": 14, "resistivity_of_8nm_wire_along_best_of_three_axes_300K_microohm_cm": 110, "current_weighted_mean_free_path_300K_nm": 3.5, "drude_lifetime_300K_fs": 9.4, "electronic_thermal_conductivity_by_wiedemann_franz_300K_W_per_m_K": 8.9, "plasma_energy_eV": 2.5, "plasma_energy_by_axis_eV": {"a": 2.5, "c": 2.4}, "root_mean_square_fermi_speed_1e6_m_per_s": 0.3, "states_of_both_spins_at_fermi_level_per_eV_per_atom": 0.67, "electron_phonon_coupling_lambda": 0.43, "transport_electron_phonon_coupling": 0.45, "phonon_energy_below_which_half_of_the_transport_coupling_lies_meV": 15, "phonon_energy_below_which_half_of_the_resistivity_at_77K_lies_meV": 12}, "structure": {"cell": {"a": 10.862, "c": 3.882}, "sites": [["Zr", "2a", 0, 0, 0], ["Zr", "8h", 0.3091, 0.3691, 0], ["Te", "8h", 0.0529, 0.2794, 0]], "relaxed_in": "r²SCAN", "starting_structure": "a measured one from the Crystallography Open Database"}, "ground_state": {"method": "r²SCAN", "program": "dft", "energy_above_hull_meV_per_atom": 0, "magnetic_order": "none"}, "notes_on_the_results": {"notes": ["The density of states is averaged over much less than 0.1 eV, and a mean over that range differs from it.", "In μΩ cm, the resistivity is 1207 times the transport coupling, λ_tr, over the square of the plasma energy in eV, times 0.97 for how fully 300 K excites the phonons, and times 1.00 for the rest: the current favours the states that scatter least, and the bands change within kT of the Fermi level. The rise with temperature and the value at 77 K are by Ziman's formula, which at 77 K lay 10 to 80% above the full Boltzmann equation in our tests.", "The wire is a square one along b, the best of three directions at right angles, whose walls scatter every electron diffusely. Wires in other directions may differ: in our two tests on cubic metals, they gave up to 7% more in NiAl, and about twice as much in ReO₃.", "The mean free path isn't scaled to the converged plasma energy, and its convergence with the mesh for the Fermi surface wasn't checked. With an eighth of the points on the mesh for the Fermi surface, the resistivity comes out 2% higher, and changes by up to 2% along single directions, and the wire's differs by 4%. The full mesh's density of states is within 3% of the converged one. The phonons' own mesh wasn't refined. The phonons were calculated directly at none of the wavevectors that would double the primitive cell, so an instability there could be missed."]}, "run_times": {"this_property": ["r²SCAN single point, 2 runs (9 atoms): 7 s (48 k-points) and 20 s (375 k-points) on 4 vCPUs (AMD EPYC).", "r²SCAN relaxation (9 atoms, 160 k-points, 2 steps): 5 s on 16 vCPUs (AMD EPYC).", "r²SCAN DFPT electron–phonon coupling with its ground state, Boltzmann resistivity and Eliashberg equations (9 atoms, 9×9×9 k-mesh, 3×3×3 q-mesh, 22×22×22 fine k- and q-mesh): 18 h on 60 vCPUs (Intel Xeon).", "Together these used 1062 vCPU-hours."]}}